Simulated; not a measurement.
{"subject": "A step of wet etching: the Si–C bond of SiF₃–CH₃, attacked in water by OH⁻, with 3 further water molecules", "context": "The cluster is a free molecule that stands for one site of a low-k organosilicate, with no lattice to hold it. The etchant is met in TMAH, KOH and ammonia baths. Clusters and etchants are crossed systematically, so this needn't be a workable etch, and one step's rate isn't a film's etch rate.", "cluster_smiles": "F[Si:1](F)(F)[CH3:2]", "etchant_smiles": "[OH-:3]", "numbered_atoms": "1 is the centre, 2 leaves it, and 3 or an atom like it attacks. Protons on N, O, S and halogens are free to move, so the names are of the starting forms.", "total_charge": -1, "method": {"search": "A learned potential (OrbMol-v2), with a correction for the solvent that we fitted to DFT, searched at random for the complexes, intermediates and saddles, with protons passing directly or by way of the other molecules. It kept only paths on which the named etchant breaks the named bond, though a water may bind the centre too, and which leave the cluster's other bonds whole. So an attack by another of the molecules, on another bond or on a capping group may be faster. Most of that search ran on a quicker network that we taught to copy the potential, which then refined the lowest. All structures are closed shells, so no path by way of radicals, or of the solid's own electrons and holes, was searched.", "structures_and_vibrations": "B3LYP-D4 in PySCF, in a C-PCM continuum of water with SMD's radii (but at least 2 Å for metals), then converged the lowest candidates, followed each saddle downhill to both its ends by relaxations in short steps, and gave the vibrations, by differences of its forces. Its basis is def2-SVP on H to F, and def2-TZVP on heavier atoms without the main groups' f functions, with diffuse functions on N, chalcogens and halogens. Every structure, vibration and energy here is from DFT or beyond. ", "energies": "Final energies are single points by PySCF, in the def2-TZVPD basis with density fitting, in SMD's continuum of water at 25 °C, with SMD18's radii for Br and I and at least 2 Å for each metal. Elements past Kr have def2's scalar-relativistic core potentials, and there is no other relativity, no spin–orbit coupling and no counterpoise correction. The second continuum is C-PCM, with 1.2 times the van der Waals radii (1.32 Å for H, and at least 2.4 Å for metals) and no surface tensions. The values in a vacuum are on the same structures. There most ions with two or more negative charges don't bind their last electrons, which only the basis holds in. CCSD(T) is a composite estimate of its basis limit in a vacuum, with ωB97M-V's solvation energy added: Hartree–Fock in quadruple zeta, MP2's correlation extrapolated from triple and quadruple zeta (both by PySCF), and Psi4's DLPNO-CCSD(T) less its local MP2 in triple zeta, with its normal cut-offs, but for a tight one on pairs and looser ones on triples. The bases are jun-cc-pV(n+d)Z for H, B to F and Al to Cl, cc-pwCVnZ for the d block, and aug-cc-pwCVnZ less its highest diffuse shell for the heavier p block, with core potentials from Cu on. The d block's outer cores and the heavier p block's d shells are correlated, and other cores are frozen. On 14 small reactions of ours, the local approximation was 0.014 eV (0.6% of their mean size) from canonical CCSD(T) on average, and at most 0.04 eV (3%), and bound every complex a little too weakly.", "charges_and_bond_orders": "Charges, Wiberg's bond orders (both in intrinsic atomic orbitals) and frontier levels are ωB97M-V's in SMD. Atoms are numbered by their lines in that point's own structure, and angles are in degrees.", "free_energies": "A free energy adds to each method's energy the zero-point and thermal terms of a rigid rotor and harmonic oscillator, with Grimme's free-rotor entropy for soft modes, at 1 mol/L. Each state is the lowest arrangement that was found for it, with no symmetry number or entropy of conformers, so values are for one bond. Changes of conformer and of hydrogen bonds, the moves of protons away from an intermediate's centre or within the reactants' and products' complexes, and a metal's uptake of water are all taken to be fast.", "barriers_and_rates": "The barrier is the largest rise in free energy along the path, from the separate reactants, their complex, or any intermediate that is reached before that rise's top. B3LYP-D4, with estimated thermal terms, judges which minima off the path are so reached. But where such a minimum seemed deep enough to raise the barrier, and its way in lay within about 30 kJ/mol of that top, ωB97M-V at 25 °C settles it for all methods. Every method's barrier is along the path that is lowest by ωB97M-V, which needn't be its own lowest. Rates are Eyring's, with no tunnelling or recrossing. The continuum is that of pure water at 25 °C at every temperature, which is a rough stand-in for a hot or concentrated bath, and its own entropy is counted in the energy. Bringing molecules together costs a gas's entropy here, so a barrier from the separate reactants probably grows too fast with temperature, by roughly 15 kJ/mol in 100 K, and these rates give no reliable activation energy."}, "known_errors": "These calculations missed their check against measurements, in every method. On 31 measured rates of molecules in water, ωB97M-V's barriers are 13 kJ/mol (17%) off on average, which is over a hundredfold in rate. It orders 49 of 53 clearly different pairs of molecules' rates rightly, but its differences are about as far off as the measured ones are large. Against 19 etch rates of Si, Ge and their compounds, each taken as one site's barrier, it's 27 kJ/mol (30%) off, and orders only 16 of 21 clear pairs rightly, so it doesn't predict selectivities. Its 22 activation energies are 30 kJ/mol (51%) too low on average. No molecule tested an oxidation, fluoride's attack on Si, or any bond of Si or Ge but Si–O, and nothing tested HfO₂, ZrO₂, a low-k film or any III–V compound but AlN. Water's own path also runs in such a bath, so a barrier above water's doesn't mean that this etchant slows the step. In our own tests, three new searches in place of the one, with an earlier and less thorough way of following them up, moved 102 barriers by 4 kJ/mol (6%) on average, 13 of them by over 10, and by at most 26. Converging and vibrating the structures again in a triple-zeta basis on every atom moved 21 smaller cases' barriers by 1.2 kJ/mol (1.4%) on average, and by at most 4. The forces leave out the grid's response. Adding it, on a finer grid, moved 34 structures' free energies by 0.3 kJ/mol on average (0.4% of a typical barrier), and by at most 3.", "separate_reactants": {"about": "The zero of every level is the cluster alone at 1 mol/L, and the etchant together with its waters at 1 mol/L, each in the continuum.", "cluster": {"centre": "Si2", "centre's_charge": 2.04, "centre's_neighbours": [{"atoms": "Si2–C1", "group": "CH₃, which leaves", "length_ang": 1.815, "bond_order": 0.85, "charge": -0.97}, {"atoms": "Si2–F3", "group": "F", "length_ang": 1.599, "bond_order": 0.65, "charge": -0.57, "hydrogen_bonds_accepted": 0, "angle_from_the_leaving_atom": 113}, {"atoms": "Si2–F4", "group": "F", "length_ang": 1.599, "bond_order": 0.65, "charge": -0.57, "hydrogen_bonds_accepted": 0, "angle_from_the_leaving_atom": 113}, {"atoms": "Si2–F5", "group": "F", "length_ang": 1.599, "bond_order": 0.65, "charge": -0.57, "hydrogen_bonds_accepted": 0, "angle_from_the_leaving_atom": 113}], "highest_filled_eV": -12.514, "lowest_empty_eV": 0.85}, "etchant_with_its_waters": {"molecules": "OH⁻ + 3 H₂O", "highest_filled_eV": -9.85}}, "mechanism": "associative: the centre takes a new group, and the bond breaks afterwards", "lowest_path_found": [{"point": "the reactants' complex", "molecules": "SiCH₃F₃ + OH⁻ + 3 H₂O", "free_energy_at_25_C_kJ_per_mol": {"ωB97M-V": 31.8, "PBE0-D3(BJ)": 32.9, "r²SCAN-D4": 29.0, "LC-ωPBE-D3(BJ)": 34.1, "CCSD(T)": 33.2, "ωB97M-V in C-PCM": 40.0}, "energy_without_thermal_terms_by_ωB97M-V_kJ_per_mol": -18.4, "centre": "Si2", "centre's_charge": 2.02, "centre's_neighbours": [{"atoms": "Si2–C5", "group": "CH₃, which leaves", "length_ang": 1.814, "bond_order": 0.85, "charge": -0.96}, {"atoms": "Si2–F1", "group": "F", "length_ang": 1.599, "bond_order": 0.65, "charge": -0.57, "hydrogen_bonds_accepted": 0, "angle_from_the_leaving_atom": 114}, {"atoms": "Si2–F3", "group": "F", "length_ang": 1.6, "bond_order": 0.66, "charge": -0.57, "hydrogen_bonds_accepted": 0, "angle_from_the_leaving_atom": 113}, {"atoms": "Si2–F4", "group": "F", "length_ang": 1.6, "bond_order": 0.65, "charge": -0.57, "hydrogen_bonds_accepted": 0, "angle_from_the_leaving_atom": 114}]}, {"point": "saddle 1", "what": "Between the two ends of its descents, Si2–O7 forms and H15 moves from O7 to O9.", "unstable_mode_per_cm": "42i", "that_mode_mostly_changes": ["Si2–O7"], "free_energy_at_25_C_kJ_per_mol": {"ωB97M-V": 36.9, "PBE0-D3(BJ)": 40.7, "r²SCAN-D4": 35.5, "LC-ωPBE-D3(BJ)": 41.7, "CCSD(T)": 39.7, "ωB97M-V in C-PCM": 39.9}, "energy_without_thermal_terms_by_ωB97M-V_kJ_per_mol": -16.1, "centre": "Si2", "centre's_charge": 2.01, "centre's_neighbours": [{"atoms": "Si2–C5", "group": "CH₃, which leaves", "length_ang": 1.82, "bond_order": 0.85, "charge": -0.96}, {"atoms": "Si2–F1", "group": "F", "length_ang": 1.6, "bond_order": 0.65, "charge": -0.57, "hydrogen_bonds_accepted": 0, "angle_from_the_leaving_atom": 117}, {"atoms": "Si2–F3", "group": "F", "length_ang": 1.598, "bond_order": 0.65, "charge": -0.57, "hydrogen_bonds_accepted": 0, "angle_from_the_leaving_atom": 117}, {"atoms": "Si2–F4", "group": "F", "length_ang": 1.613, "bond_order": 0.63, "charge": -0.59, "hydrogen_bonds_accepted": 0, "angle_from_the_leaving_atom": 109}, {"atoms": "Si2–O7", "group": "OH₂", "length_ang": 2.952, "bond_order": 0.06, "charge": -0.85, "hydrogen_bonds_accepted": 0, "angle_from_the_leaving_atom": 80}]}, {"point": "intermediate 1", "what": "an adduct", "molecules": "SiCH₄OF₃⁻ + 3 H₂O", "free_energy_at_25_C_kJ_per_mol": {"ωB97M-V": -47.0, "PBE0-D3(BJ)": -36.7, "r²SCAN-D4": -41.5, "LC-ωPBE-D3(BJ)": -41.0, "CCSD(T)": -43.1, "ωB97M-V in C-PCM": -49.4}, "energy_without_thermal_terms_by_ωB97M-V_kJ_per_mol": -120.6, "centre": "Si2", "centre's_charge": 1.9, "centre's_neighbours": [{"atoms": "Si2–C5", "group": "CH₃, which leaves", "length_ang": 1.865, "bond_order": 0.78, "charge": -0.93}, {"atoms": "Si2–F1", "group": "F", "length_ang": 1.715, "bond_order": 0.49, "charge": -0.66, "hydrogen_bonds_accepted": 0, "angle_from_the_leaving_atom": 94}, {"atoms": "Si2–F3", "group": "F", "length_ang": 1.763, "bond_order": 0.45, "charge": -0.64, "hydrogen_bonds_accepted": 1, "angle_from_the_leaving_atom": 94}, {"atoms": "Si2–F4", "group": "F", "length_ang": 1.666, "bond_order": 0.57, "charge": -0.59, "hydrogen_bonds_accepted": 1, "angle_from_the_leaving_atom": 118}, {"atoms": "Si2–O6", "group": "OH", "length_ang": 1.688, "bond_order": 0.69, "charge": -0.88, "hydrogen_bonds_accepted": 1, "angle_from_the_leaving_atom": 123}]}, {"point": "saddle 2", "what": "Between the two ends of its descents, Si2–O6 forms, Si2–C5 breaks and H16 moves from O6 to C5.", "unstable_mode_per_cm": "1490i", "that_mode_mostly_changes": ["C5–H16", "O6–H16"], "free_energy_at_25_C_kJ_per_mol": {"ωB97M-V": 93.1, "PBE0-D3(BJ)": 98.5, "r²SCAN-D4": 83.7, "LC-ωPBE-D3(BJ)": 97.7, "CCSD(T)": 105.2, "ωB97M-V in C-PCM": 86.2}, "energy_without_thermal_terms_by_ωB97M-V_kJ_per_mol": 23.3, "centre": "Si2", "centre's_charge": 1.94, "centre's_neighbours": [{"atoms": "Si2–C5", "group": "CH₃, which leaves", "length_ang": 2.204, "bond_order": 0.35, "charge": -0.91}, {"atoms": "Si2–F1", "group": "F", "length_ang": 1.699, "bond_order": 0.51, "charge": -0.65, "hydrogen_bonds_accepted": 0, "angle_from_the_leaving_atom": 89}, {"atoms": "Si2–F3", "group": "F", "length_ang": 1.694, "bond_order": 0.51, "charge": -0.65, "hydrogen_bonds_accepted": 0, "angle_from_the_leaving_atom": 89}, {"atoms": "Si2–F4", "group": "F", "length_ang": 1.684, "bond_order": 0.53, "charge": -0.64, "hydrogen_bonds_accepted": 0, "angle_from_the_leaving_atom": 88}, {"atoms": "Si2–O6", "group": "OH₂", "length_ang": 1.86, "bond_order": 0.42, "charge": -0.84, "hydrogen_bonds_accepted": 0, "angle_from_the_leaving_atom": 78}, {"atoms": "Si2–O7", "group": "OH", "length_ang": 1.727, "bond_order": 0.61, "charge": -0.89, "hydrogen_bonds_accepted": 1, "angle_from_the_leaving_atom": 175}], "other_changing_bonds": [{"atoms": "C5–H16", "length_ang": 1.421, "bond_order": 0.35}, {"atoms": "O6–H16", "length_ang": 1.212, "bond_order": 0.41}]}, {"point": "the products' complex", "molecules": "SiH₂O₂F₃⁻ + CH₄ + 2 H₂O", "free_energy_at_25_C_kJ_per_mol": {"ωB97M-V": -149.4, "PBE0-D3(BJ)": -133.4, "r²SCAN-D4": -146.3, "LC-ωPBE-D3(BJ)": -142.3, "CCSD(T)": -149.7, "ωB97M-V in C-PCM": -156.5}, "energy_without_thermal_terms_by_ωB97M-V_kJ_per_mol": -218.8, "centre": "Si2", "centre's_charge": 2.0, "centre's_neighbours": [{"atoms": "Si2–C5", "group": "CH₄, which leaves", "length_ang": 4.089, "bond_order": 0, "charge": -0.67}, {"atoms": "Si2–F1", "group": "F", "length_ang": 1.69, "bond_order": 0.5, "charge": -0.66, "hydrogen_bonds_accepted": 0}, {"atoms": "Si2–F3", "group": "F", "length_ang": 1.716, "bond_order": 0.5, "charge": -0.66, "hydrogen_bonds_accepted": 0}, {"atoms": "Si2–F4", "group": "F", "length_ang": 1.645, "bond_order": 0.59, "charge": -0.61, "hydrogen_bonds_accepted": 0}, {"atoms": "Si2–O8", "group": "OH", "length_ang": 1.676, "bond_order": 0.69, "charge": -0.9, "hydrogen_bonds_accepted": 1}, {"atoms": "Si2–O9", "group": "OH", "length_ang": 1.677, "bond_order": 0.68, "charge": -0.89, "hydrogen_bonds_accepted": 1}]}], "barrier": {"at_25_C_kJ_per_mol": {"ωB97M-V": 140.0, "PBE0-D3(BJ)": 135.2, "r²SCAN-D4": 125.2, "LC-ωPBE-D3(BJ)": 138.6, "CCSD(T)": 148.3, "ωB97M-V in C-PCM": 135.6}, "range_over_the_methods_kJ_per_mol": 23.1, "that_range_as_percent_of_ωB97M-V's_barrier": 16, "by_ωB97M-V_it_runs": "from intermediate 1 to saddle 2", "its_parts_by_ωB97M-V_kJ_per_mol": {"energy_in_a_vacuum": 172.5, "the_continuum": -28.6, "zero_point_energy": -10.3, "thermal_enthalpy": -4.6, "minus_T_times_entropy": 11.0}, "the_same_rise_by_the_structures'_B3LYP-D4_kJ_per_mol": 154.8}, "rates": [{"celsius": 25, "barrier_by_ωB97M-V_kJ_per_mol": 140.0, "log10_of_the_rate_per_second_with_1_mol_per_L_of_etchant": {"ωB97M-V": -11.7, "PBE0-D3(BJ)": -10.9, "r²SCAN-D4": -9.1, "LC-ωPBE-D3(BJ)": -11.5, "CCSD(T)": -13.2, "ωB97M-V in C-PCM": -11.0}, "log10_of_the_dilute_rate_constant_from_the_separate_reactants_by_ωB97M-V_L_per_mol_s": -3.5}, {"celsius": 80, "barrier_by_ωB97M-V_kJ_per_mol": 141.4, "log10_of_the_rate_per_second_with_1_mol_per_L_of_etchant": {"ωB97M-V": -8.1, "PBE0-D3(BJ)": -7.3, "r²SCAN-D4": -5.9, "LC-ωPBE-D3(BJ)": -7.8, "CCSD(T)": -9.3, "ωB97M-V in C-PCM": -7.4}}], "net_reaction": {"about": "That bond's reaction with the neutral reagent, between separate molecules in the continuum with no explicit water, each at 1 mol/L but for water, which is pure. Against eight measured equilibria, ωB97M-V's net reactions are 28 kJ/mol (109%) too favourable for the four in which HF replaces a borate's OH, and 6 (47%) off on average for the rest.", "smiles": "C[Si](F)(F)F + O >> C + O[Si](F)(F)F", "free_energy_at_25_C_kJ_per_mol": {"ωB97M-V": -81.3, "PBE0-D3(BJ)": -76.2, "r²SCAN-D4": -86.6, "LC-ωPBE-D3(BJ)": -76.2, "CCSD(T)": -84.9, "ωB97M-V in C-PCM": -90.8}, "energy_without_thermal_terms_by_ωB97M-V_kJ_per_mol": -70.7}, "other_saddles_or_held_points": {"about": "These are the structures' own B3LYP-D4 energies, with no thermal terms, above the reactants' complex. None is on the paths above.", "list": [{"between": ["intermediate 1", "an adduct"], "is_a_saddle": true, "energy_kJ_per_mol": -49.4, "changing_bonds_ang": ["Si–O 2.45"]}, {"between": ["the products' complex", "an adduct"], "is_a_saddle": true, "energy_kJ_per_mol": 70.5, "changing_bonds_ang": ["Si–C 2.20", "C–H 1.44", "O–H 1.19"]}]}, "starts_in_the_search": 8139, "series": ["Si–CH₃, with OH or F on the centre, in which what changes is the number of F groups on the centre", "SiF₃ bound to an organic group, in which what changes is the group that leaves", "SiF₃ bound to a bridging C, in which what changes is the group that leaves", "SiF₃–CH₃ with each etchant"], "structures_ang": {"the separate cluster": ["C -0.373 -0.771 -0.523", "Si 0.302 0.623 0.422", "F 0.434 0.323 1.987", "F 1.766 1.061 -0.048", "F -0.587 1.948 0.321", "H 0.281 -1.651 -0.417", "H -0.444 -0.506 -1.590", "H -1.378 -1.027 -0.152"], "the reactants' complex": ["F -0.646 -1.104 -1.697", "Si -1.633 -0.947 -0.449", "F -2.948 -1.757 -0.869", "F -0.977 -1.811 0.727", "C -1.981 0.771 0.015", "O 1.043 1.860 -1.679", "O 0.535 0.185 2.645", "O 2.201 -1.953 -0.573", "O 1.813 0.449 0.381", "H -2.393 1.317 -0.848", "H -1.058 1.267 0.349", "H -2.715 0.792 0.836", "H 0.182 2.235 -1.446", "H -0.009 -0.607 2.532", "H 1.027 0.285 1.758", "H 1.500 -2.077 -1.229", "H 2.047 -1.015 -0.208", "H 1.323 1.322 -0.861", "H 2.689 0.787 0.616"], "saddle 1": ["F -1.874 -2.496 0.624", "Si -1.450 -1.495 -0.550", "F 0.142 -1.546 -0.688", "F -1.936 -2.290 -1.866", "C -2.230 0.149 -0.544", "O 0.863 1.805 -1.655", "O -0.354 -0.413 1.969", "O 3.332 -0.537 0.498", "O 1.370 1.156 0.817", "H -3.315 0.030 -0.393", "H -2.069 0.625 -1.524", "H -1.825 0.794 0.245", "H -0.100 1.866 -1.728", "H 0.169 -1.146 2.325", "H 0.332 0.216 1.555", "H 3.689 -0.357 -0.383", "H 2.589 0.147 0.622", "H 1.038 1.577 -0.678", "H 1.630 1.917 1.356"], "intermediate 1": ["F 1.750 -0.479 -1.225", "Si 0.335 -1.020 -0.423", "F -1.185 -1.355 0.406", "F -0.558 -0.091 -1.480", "C 0.634 -2.810 -0.852", "O 0.910 -0.290 0.987", "O -2.548 0.901 1.333", "O -1.091 2.556 -0.464", "O 1.344 2.425 0.874", "H 0.540 -2.944 -1.943", "H 1.664 -3.097 -0.585", "H -0.066 -3.499 -0.359", "H 0.304 -0.375 1.738", "H -2.096 1.564 0.767", "H -2.144 0.056 1.053", "H -0.218 2.619 -0.008", "H -0.983 1.786 -1.049", "H 2.110 2.614 0.312", "H 1.297 1.440 0.920"], "saddle 2": ["F -1.385 -0.129 2.090", "Si -0.732 0.567 0.684", "F 0.019 1.242 -0.676", "F -1.667 1.951 0.901", "C 0.808 1.522 1.938", "O 0.581 -0.750 0.747", "O -1.824 -0.287 -0.346", "O -0.846 -1.398 -2.584", "O 1.736 -1.270 -1.704", "H 0.941 2.466 1.392", "H 1.828 1.219 2.256", "H 0.250 1.696 2.868", "H 1.070 -0.884 -0.104", "H 2.122 -2.158 -1.729", "H -2.398 -0.895 0.140", "H 0.948 0.236 1.349", "H -1.247 -0.972 -1.776", "H -1.048 -0.794 -3.315", "H 0.845 -1.361 -2.129"], "the products' complex": ["F 0.714 0.340 -2.533", "Si 1.284 -0.671 -1.304", "F 1.883 -1.722 -0.087", "F 2.255 -1.430 -2.393", "C -0.544 -0.538 2.351", "O -0.199 2.564 -0.028", "O -2.213 0.718 -0.782", "O 1.875 0.671 -0.493", "O -0.279 -1.237 -1.074", "H 0.400 -0.054 2.064", "H -1.383 0.000 1.886", "H -0.540 -1.580 1.999", "H -0.963 2.001 -0.282", "H 0.572 1.978 -0.176", "H -2.580 0.914 -1.657", "H 2.300 0.456 0.350", "H -0.653 -0.519 3.445", "H -1.570 -0.014 -0.934", "H -0.359 -1.877 -0.351"]}, "run_times": ["search by a learned potential (OrbMol-v2) plus a model of solvation, 2 runs (11 to 19 atoms): 298 to 1,058 s each on 16 vCPUs (AMD EPYC, Intel Xeon).", "convergence of saddles, with the descents to their ends, by B3LYP-D4 in C-PCM water, in PySCF, 4 runs (19 atoms): 318 to 477 s each on 8 vCPUs (AMD EPYC, Intel Xeon).", "relaxation of the lowest candidates by B3LYP-D4 in C-PCM water, in PySCF, 3 runs (19 atoms): 264 to 307 s each on 8 vCPUs (AMD EPYC).", "vibrations by B3LYP-D4 in C-PCM water, in PySCF, 5 runs (19 atoms): 193 to 315 s each on 16 vCPUs (AMD EPYC).", "search by a learned potential (OrbMol-v2) plus a model of solvation, 4 runs (3 to 8 atoms): 10 to 93 s each on 4 vCPUs (AMD EPYC).", "relaxation of the lowest candidates by B3LYP-D4 in C-PCM water, in PySCF, 5 runs (3 to 11 atoms): 16 to 108 s each on 4 vCPUs (AMD EPYC).", "vibrations by B3LYP-D4 in C-PCM water, in PySCF, 5 runs (3 to 11 atoms): 7 to 101 s each on 4 vCPUs (AMD EPYC).", "def2-TZVPD single points in PySCF, in four functionals in SMD water, and in ωB97M-V also in C-PCM and a vacuum, 10 runs (3 to 19 atoms): 18 to 410 s each on 4 vCPUs (AMD EPYC)."]}